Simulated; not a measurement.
{"formula": "HfTi2O6", "space_group": "C2/m", "property": "Seebeck coefficient against doping and temperature", "of": {"carriers": "holes"}, "method": {"name": "Boltzmann equation at a constant relaxation time, on r²SCAN's bands with spin–orbit coupling", "program": "The DFT code and BoltzTraP2 26.3.1", "known_error": "In our only tests with gaps over 1 eV in r²SCAN, on three oxides and TiCoSb, whose gaps reach 2.2 eV, it fell short of all 14 measured coefficients, typically by a third."}, "notes": ["BoltzTraP2 interpolated the bands from 373 k-points that symmetry leaves distinct, and misses further points near the edges by about 1 meV.", "Each mass is that of one parabolic band with as many holes and the same conductivity or Seebeck coefficient.", "The values without an axis are for grains of all orientations side by side. In so low a symmetry the axes are the conductivity's principal ones, which are found anew at each doping and temperature.", "While one sign of carrier conducts, the coefficient depends on how the relaxation time changes with energy, and not on its length. The second set of values has scattering in proportion to the density of states, which in doped crystals missed measurements by more, nearly always falling short, and sometimes had the wrong sign.", "Doping only moves the Fermi level in the static crystal's bands, which is crude at 10²¹ per cm³. Phonon drag and polarons are left out, and whether the crystal can be so doped or so heated isn't calculated.", "The remaining notes are on the crystal's structure and ground state.", "In a wide-gap oxide of Ti, V, Nb, Ta, Mo or W, the gap in r²SCAN is typically 0 to 15% below the measured edge of absorption, by our tests."], "caution": "Some of these results are doubtful; see the notes after them.", "values": {"net_doping_per_cm3": [1e+18, 1e+19, 1e+20, 1e+21], "seebeck_coefficient_microvolt_per_K": {"300 K": [645, 450, 281, 167], "600 K": [825, 627, 431, 248], "900 K": [882, 684, 486, 291]}, "seebeck_coefficient_with_scattering_by_density_of_states_microvolt_per_K": {"300 K": [491, 295, 114, -4], "600 K": [659, 461, 266, 101], "900 K": [754, 556, 360, 179]}, "seebeck_coefficient_by_axis_microvolt_per_K": {"best conducting": {"300 K": [633, 439, 271, 165], "600 K": [822, 624, 429, 246], "900 K": [880, 681, 484, 289]}, "second": {"300 K": [655, 460, 291, 169], "600 K": [835, 637, 441, 256], "900 K": [895, 697, 499, 305]}, "third": {"300 K": [665, 470, 298, 171], "600 K": [823, 625, 428, 241], "900 K": [872, 674, 476, 281]}}, "conductivity_over_relaxation_time_1e18_per_ohm_m_s": {"300 K": [0.018, 0.17, 1.6, 12], "600 K": [0.01, 0.1, 0.99, 9.1], "900 K": [0.008, 0.08, 0.79, 7.7]}, "conductivity_over_relaxation_time_by_axis_1e18_per_ohm_m_s": {"best conducting": {"300 K": [0.03, 0.3, 2.7, 19], "600 K": [0.016, 0.16, 1.6, 15], "900 K": [0.013, 0.13, 1.3, 12]}, "second": {"300 K": [0.011, 0.11, 1.1, 8.3], "600 K": [0.0071, 0.071, 0.7, 6.5], "900 K": [0.0059, 0.059, 0.59, 5.7]}, "third": {"300 K": [0.011, 0.11, 1.0, 8.3], "600 K": [0.0069, 0.069, 0.68, 6.2], "900 K": [0.0053, 0.053, 0.53, 5.0]}}, "fermi_level_below_the_valence_band_top_eV": {"300 K": [-0.11, -0.05, 0.02, 0.09], "600 K": [-0.33, -0.21, -0.09, 0.04], "900 K": [-0.58, -0.4, -0.22, -0.03]}, "conductivity_mass_in_electron_masses": {"300 K": [1.6, 1.6, 1.8, 2.4], "600 K": [2.8, 2.8, 2.8, 3.1], "900 K": [3.5, 3.5, 3.5, 3.7]}, "seebeck_mass_in_electron_masses": {"300 K": [3.2, 3.3, 4.1, 7.2], "600 K": [6.5, 6.6, 6.6, 7.2], "900 K": [6.8, 6.8, 6.8, 6.8]}, "highest_power_factor_over_relaxation_time_1e10_W_per_m_K2_s": {"300 K": 33, "600 K": 56, "900 K": 65}, "doping_at_that_power_factor_per_cm3": {"300 K": 1e+21, "600 K": 1e+21, "900 K": 1e+21}, "seebeck_coefficient_at_that_power_factor_microvolt_per_K": {"300 K": 167, "600 K": 248, "900 K": 291}, "gap_of_these_bands_eV": 3.45}, "structure": {"cell": {"a": 9.82, "b": 3.623, "c": 6.628, "beta": 118.74}, "sites": [["Hf", "2a", 0, 0, 0], ["Ti", "4i", 0.1775, 0, 0.6224], ["O", "4i", 0.0216, 0, 0.704], ["O", "4i", 0.2775, 0, 0.3984], ["O", "4i", 0.3585, 0, 0.9076]], "relaxed_in": "r²SCAN", "starting_structure": "a calculated one from the Alexandria database"}, "ground_state": {"method": "r²SCAN", "program": "dft", "energy_above_hull_meV_per_atom": 62, "magnetic_order": "none"}, "notes_on_the_results": {"notes": ["The bands have a gap of 3.45 eV, against a gap of 3.46 eV without spin–orbit coupling.", "Within 0.3 eV of their top, the valence bands have maxima at Γ (one valley), at a point near k = (0.88, 0.21, −0.05) (4 valleys, 0.07 eV lower), at the zone-boundary point k = (1, 0, 0) (one valley, 0.10 eV lower), at a point near k = (0.32, 0.45, −0.38) (4 valleys, 0.11 eV lower) and further off at other points. Here k is in the reciprocal axes of the conventional cell. Valleys with a barrier of under 15 meV between them count as one.", "The highest power factor is sought among the dopings of 10¹⁷ to 10²¹ per cm³ that give the coefficient the carriers' own sign, and leave the Fermi level within 0.5 eV of the gap. At 300, 600 and 900 K it is still rising at one of those limits."]}, "run_times": {"this_property": ["r²SCAN+SOC single point with band energies, 2 runs (9 atoms, 108 k-points): 14 s (bands at 116 k-points) and 21 s (bands at 293 k-points) on 16 vCPUs (AMD EPYC).", "BoltzTraP2, band interpolation and Boltzmann transport (9 atoms, 13 bands, 373 irreducible k-points): 12 s on 4 vCPUs (Intel Xeon).", "BoltzTraP2, band interpolation and search for valleys (9 atoms, 13 bands, 373 irreducible k-points): 5 s on 4 vCPUs (Intel Xeon).", "Together these used 10 vCPU-minutes."]}}